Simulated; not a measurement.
{"formula": "Li2U3O7(PO4)2", "space_group": "I4_1/amd", "property": "lattice thermal conductivity", "of": {"temperature_K": 600}, "method": {"name": "the phonons' Boltzmann equation with three-phonon, four-phonon and isotope scattering, and wave-like tunnelling between branches, on forces from r²SCAN", "program": "The DFT code, phono3py 4.13 and FourPhonon 1.3, with our own scripts for the force constants", "known_error": "In our tests near 300 K, some in PBEsol, crystals that were too anharmonic for this method or had imaginary modes came out at 0.3 to 4 times the measured value."}, "notes": ["An element's sites are numbered in the order in which the structure lists them.", "Wavevectors q are in the reciprocal axes of the conventional cell.", "The vibrations are calculated without spin–orbit coupling, which can shift them with such heavy atoms.", "The remaining notes are on the crystal's structure and ground state.", "Where empty 5f levels set the gap, that in r²SCAN can be far narrower than a hybrid functional's, and we haven't tested it against measurement.", "With spin–orbit coupling a gap in r²SCAN is usually too narrow, so it needn't be nearer the real one than the gap without."], "caution": "Some of these results are doubtful; see the notes after them.", "structure": {"origin_choice": 2, "cell": {"a": 7.146, "c": 25.244}, "sites": [["Li", "8e", 0, 0.25, 0.0605], ["U", "4a", 0, 0.75, 0.125], ["U", "8e", 0, 0.25, 0.2913], ["P", "8e", 0, 0.25, 0.1634], ["O", "4b", 0, 0.25, 0.375], ["O", "8e", 0, 0.25, 0.8049], ["O", "16h", 0, 0.0016, 0.7116], ["O", "16h", 0, 0.0788, 0.1266], ["O", "16h", 0, 0.0823, 0.5481]], "relaxed_in": "r²SCAN", "starting_structure": "a measured one from the Crystallography Open Database"}, "values": {"conductivity_W_per_m_K": null}, "ground_state": {"method": "r²SCAN", "program": "dft", "energy_above_hull_meV_per_atom": 0, "magnetic_order": "none"}, "notes_on_the_results": {"notes": ["The conductivity isn't settled, since at 600 K the calculated widths of its phonons are on average 18.4% of their frequencies, counting none as over 100%, and we trust this perturbation theory only up to 8%. Without four-phonon scattering, whose calculated rates are unsure once they are so high, the mean width would be 12.1%. The fitted force constants give no imaginary phonon.", "The solution itself came to 1.06 W/(m K), as a mean over directions. That and the figures below may be far off, and count as no values. In our tests, crystals that were too anharmonic mostly came out at 0.4 to 0.9 times their measured conductivities, but CuI at 4 times. The force constants were fitted to the forces in 32 randomly displaced supercells, with Born charges found by perturbation theory with r²SCAN.", "By direction, the solution came to 1.00 W/(m K) in the plane of a and b, and 1.19 along c.", "The heat capacity is 2.52 MJ/(m³ K). In displacements as large as classical thermal motion's, the cubic forces are 21% of the harmonic ones. The strongest bonds set that figure, which says little of a loosely held atom. Over all the modes, most of which carry little heat, the phonons' widths are on average 18.4% of their frequencies, and would be 12.1% without four-phonon scattering. Four-phonon collisions make 41% of the scattering of those that carry the heat.", "Half of the heat is carried by phonons below 52 cm⁻¹, and nine tenths below 160, in a spectrum that reaches 1117 and whose widest gap runs from 657 to 835. Half is carried by free paths of over 4.4 nm, in modes that hold 0.73% of the heat capacity. Half is carried by phonons that are faster than 2.0 km/s, and half by those that live longer than 2.0 ps. These medians follow whichever modes still carry the heat, so more scattering can raise them.", "By frequency, in steps of 100 cm⁻¹ from zero, the shares of the heat are 85, 6, 2, 1, 0, 1 and 1%, with 4% above 700. By branch, counted from the lowest at each wavevector, the first 6 carry 18, 23, 6, 6, 7 and 2%, and the other 126 together 39%.", "These are the 8 modes with the largest shares of the heat on this mesh of 150 wavevectors, each with its number of equivalent wavevectors, its frequency, speed and lifetime, and their joint share: branch 2 at q = (1/5, 0, 0), ×4, 19 cm⁻¹, 2.1 km/s, 18 ps, 6.5%; branch 2 at q = (1/5, 0, 1/3), ×8, 24 cm⁻¹, 2.2 km/s, 8.6 ps, 5.7%; branch 1 at q = (0, 0, 1/3), ×2, 9 cm⁻¹, 2.0 km/s, 89 ps, 4.9%; branch 2 at q = (0, 0, 1/3), ×2, 9 cm⁻¹, 2.0 km/s, 89 ps, 4.9%; branch 1 at q = (1/5, 0, 1/3), ×8, 13 cm⁻¹, 1.5 km/s, 11 ps, 3.5%; branch 7 at q = (1/5, 0, 2/3), ×8, 58 cm⁻¹, 4.1 km/s, 1.9 ps, 3.1%; branch 3 at q = (0, 0, 1/3), ×2, 19 cm⁻¹, 4.3 km/s, 11 ps, 2.7%; branch 1 at q = (1/5, 1/5, 0), ×4, 27 cm⁻¹, 2.1 km/s, 9.5 ps, 2.4%. The modes nearest Γ also stand for the longer waves that the mesh misses, so their shares, and those of the lowest frequencies, depend on the mesh. The four-phonon rates are sampled at random, so the lifetime and share of a mode that is scattered mostly that way can be far off.", "It would be 47% higher without four-phonon scattering, the same with one isotope of each element, and 1% higher by relaxation times. Tunnelling between modes gives 54% of it, or 0.57 W/(m K), which is left out of the shares of the heat above. Our own correction for the longest sound waves, which phono3py's mesh samples poorly, gives 3% of the conductivity. In grains of 100 nm, whose walls scatter every phonon, it is 0.99 W/(m K), or 93% as much. That includes 0.57 W/(m K) of tunnelling, which was calculated again with the walls' scattering added to the modes' widths. Of the heat in those grains, tunnelling aside, half is carried below 57 cm⁻¹ and nine tenths below 219, and the lowest three branches carry 39%. With tunnelling, the conductivity within such a grain is 0.96 W/(m K) along a, 0.96 along b and 1.06 along c. Tunnelling isn't calculated again for the mean values without four-phonon scattering and with one isotope of each element, but is held at 0.57 W/(m K).", "By the fitted force constants, the lowest optical mode at Γ is 36 cm⁻¹, moving the atoms mostly perpendicular to c, with 100% of its kinetic energy on O (44% on O3 and 31% on O5); and the lowest mode of the waves that double the cell, at q = (1/2, 0, 1/2), is 24 cm⁻¹, moving the atoms mostly perpendicular to c, with 68% of its kinetic energy on U (56% on U2 and 12% on U1) and 26% on O (10% on O3). Under 40 cm⁻¹ the fit can be off by tens of cm⁻¹, and can hide a weak instability. A mode can be low because its atoms are heavy, so these shares needn't show which atom is held most loosely.", "At 600 K its phonons are strongly damped. Heat then also shifts their frequencies, which is left out, and can change the value by a third or more.", "A separate calculation of its harmonic spectrum, by frozen waves, found no imaginary mode at its own wavevectors.", "The remaining notes are on the crystal's structure and ground state.", "The ground state's band edges weren't searched for again with spin–orbit coupling, so its gap with that may be too wide."]}, "run_times": {"this_property": ["Drawing of randomly displaced supercells: 4 s on 4 vCPUs (AMD EPYC).", "r²SCAN single point, 36 runs: from 10 s (132 atoms, 2 k-points) to 3.5 min (220 atoms, 6 k-points) on 16 vCPUs, summing to 34 min.", "r²SCAN DFPT permittivity and Born charges with their ground state (44 atoms, 32 k-points, 32-point k-mesh for the field's response in a reduced basis): 19 min on 16 vCPUs (Intel Xeon).", "phono3py and FourPhonon, phonon Boltzmann transport with three-phonon scattering and randomly sampled four-phonon processes, after a fit of force constants to given forces (44 atoms, 150 three-phonon q-points): 8.0 min on 16 vCPUs (AMD EPYC).", "Together these used 16 vCPU-hours."]}}